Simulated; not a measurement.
{"material": "amorphous La₀.₅Mg₀.₅O₀.₉₁N₀.₂₃ on GaN", "family": "amorphous insulators on GaN and silicon carbide", "design": {"channel": "GaN", "host": "La", "guest": "Mg", "share": 0.5, "nitrogen": 0.2}, "what": "one periodic stack of amorphous La₀.₅Mg₀.₅O₀.₉₁N₀.₂₃ and GaN(0001), with two interfaces", "formula": "Ga120La26Mg26H18N134O53", "method": "Quenched from the melt with the learned potential PET-MAD, and partly relaxed in r²SCAN with the channel's inner planes held. The barriers use this stack's line-up, HSE06 edges for the channel, and dielectric-dependent PBE0 edges for the vibrating glass. The channel is two mirrored halves, whose backs are capped with hydrogen and face each other across a gap.", "check_against_measurements": {"summary": "Barriers for holes were compared with 18 photoemission values from three groups, mostly of simple oxides on GaN. A change of insulator within one group's values was 0.63 eV off, against 1.03 eV for predicting no change, but among the metal oxides alone it was hardly better than predicting no change. Barriers for electrons failed the same check (1.6 eV off, no better than no change), and oxynitrides, the interface's own dipole and the other properties are unchecked.", "properties": {"barrier for holes": {"bar": "missed, with an error in a change of 0.63 eV, where 0.5 was allowed and predicting no change gives 1.03", "least_change_taken_as_resolved": "0.65 eV"}}, "failed": {"barrier for electrons": "an error in a change of 1.63 eV, against a bar of 0.50 and 1.60 for predicting no change"}}, "known_limit": "Against 12 measured cases on GaN and SiC, ten of this method's conduction edges were within about 0.8 eV, as often high as low. MgO's was about 3 eV too low, and that of an oxide of Al and Ti 1.5 eV too high. So a change in the barrier for electrons between insulators was no better than predicting none.", "caveats": ["By our own rule, a cell is partly crystallised if its cations' strongest Bragg peak is over half a perfect crystal's. Glassy ones have 0.15 to 0.4 of it, and some lie between.", "The hybrid's gaps of these glasses can miss those of real films by about 2 eV either way. Silica's is 9.9 eV against a measured 8.9 (Afanas'ev and Stesmans, 2000), and MgO's barriers on GaN are 2.3 eV for holes and 0.1 for electrons, against a measured 1.2 and 2.8 (Supardan and colleagues, 2019)."], "why_null": "On GaN, this method put the conduction edge about 3 eV too low for MgO, and 1.5 eV too high for an oxide of Al and Ti, so it gives no barrier for electrons for insulators like those.", "against_photoemission": "This very pair wasn't compared. In the check's La₂O₃ on GaN, the barrier for holes is 0.97 eV below one group's measured value. In the check's MgO on GaN, the insulator's conduction edge over the channel's valence edge is 2.91 eV below one group's measured value, and the barrier for holes is 1.12 eV above one group's measured value. Nitrogen moves the valence edge, and this design may miss by another amount.", "quench_ps": 13.8, "partly_crystallised": false, "strongest_bragg_peak_of_the_cations": 0.178, "barriers_ev": {"electrons": null, "holes": -0.666}, "r2scan_gap_at_one_k_point_ev": 1.09, "largest_force_left_ev_angstrom": 0.758, "structure_from_learned_potential": {"lattice_angstrom": [[9.567, 5.524, 0.0], [-9.567, 5.524, 0.0], [0.0, 0.0, 49.063]], "sites_fractional": [["Ga", 0.9981, 0.4978, 0.5636], ["Ga", 0.1695, 0.8367, 0.5701], ["Ga", 0.0045, 0.9975, 0.5754], ["Ga", 0.1651, 0.3308, 0.5731], ["Ga", 0.3337, 0.6655, 0.5639], ["Ga", 0.3355, 0.1665, 0.5753], ["Ga", 0.5024, 0.504, 0.5746], ["Ga", 0.6704, 0.8342, 0.5652], ["Ga", 0.5065, 0.0067, 0.5723], ["Ga", 0.6652, 0.3346, 0.5728], ["Ga", 0.8344, 0.6683, 0.5734], ["Ga", 0.837, 0.1726, 0.5735], ["N", 0.1669, 0.6657, 0.5571], ["N", 0.3387, 0.0044, 0.5588], ["N", 0.1683, 0.1657, 0.5605], ["N", 0.3324, 0.4981, 0.5586], ["N", 0.5015, 0.8346, 0.5587], ["N", 0.498, 0.335, 0.5597], ["N", 0.6684, 0.667, 0.5582], ["N", 0.838, 0.0037, 0.5605], ["N", 0.6714, 0.1703, 0.5585], ["N", 0.8328, 0.5015, 0.5587], ["N", 0.0, 0.8326, 0.5588], ["N", 0.0027, 0.3333, 0.5578], ["Ga", 0.1664, 0.6681, 0.5166], ["Ga", 0.3347, 0.0025, 0.5192], ["Ga", 0.1677, 0.1657, 0.5202], ["Ga", 0.3334, 0.4967, 0.5184], ["Ga", 0.501, 0.8359, 0.5173], ["Ga", 0.4987, 0.3323, 0.52], ["Ga", 0.6665, 0.6643, 0.5184], ["Ga", 0.837, 0.003, 0.5191], ["Ga", 0.6677, 0.168, 0.5192], ["Ga", 0.8303, 0.4998, 0.5183], ["Ga", 0.9991, 0.8336, 0.5193], ["Ga", 0.0006, 0.3311, 0.5179], ["N", 0.0, 0.5, 0.5059], ["N", 0.1667, 0.8333, 0.5059], ["N", 0.0, 0.0, 0.5059], ["N", 0.1667, 0.3333, 0.5059], ["N", 0.3333, 0.6667, 0.5059], ["N", 0.3333, 0.1667, 0.5059], ["N", 0.5, 0.5, 0.5059], ["N", 0.6667, 0.8333, 0.5059], ["N", 0.5, 0.0, 0.5059], ["N", 0.6667, 0.3333, 0.5059], ["N", 0.8333, 0.6667, 0.5059], ["N", 0.8333, 0.1667, 0.5059], ["Ga", 0.0, 0.5, 0.466], ["Ga", 0.1667, 0.8333, 0.466], ["Ga", 0.0, 0.0, 0.466], ["Ga", 0.1667, 0.3333, 0.466], ["Ga", 0.3333, 0.6667, 0.466], ["Ga", 0.3333, 0.1667, 0.466], ["Ga", 0.5, 0.5, 0.466], ["Ga", 0.6667, 0.8333, 0.466], ["Ga", 0.5, 0.0, 0.466], ["Ga", 0.6667, 0.3333, 0.466], ["Ga", 0.8333, 0.6667, 0.466], ["Ga", 0.8333, 0.1667, 0.466], ["N", 0.1667, 0.6667, 0.453], ["N", 0.3333, 1.0, 0.453], ["N", 0.1667, 0.1667, 0.453], ["N", 0.3333, 0.5, 0.453], ["N", 0.5, 0.8333, 0.453], ["N", 0.5, 0.3333, 0.453], ["N", 0.6667, 0.6667, 0.453], ["N", 0.8333, 1.0, 0.453], ["N", 0.6667, 0.1667, 0.453], ["N", 0.8333, 0.5, 0.453], ["N", 0.0, 0.8333, 0.453], ["N", 1.0, 0.3333, 0.453], ["Ga", 0.1667, 0.6667, 0.4131], ["Ga", 0.3333, 1.0, 0.4131], ["Ga", 0.1667, 0.1667, 0.4131], ["Ga", 0.3333, 0.5, 0.4131], ["Ga", 0.5, 0.8333, 0.4131], ["Ga", 0.5, 0.3333, 0.4131], ["Ga", 0.6667, 0.6667, 0.4131], ["Ga", 0.8333, 1.0, 0.4131], ["Ga", 0.6667, 0.1667, 0.4131], ["Ga", 0.8333, 0.5, 0.4131], ["Ga", 0.0, 0.8333, 0.4131], ["Ga", 1.0, 0.3333, 0.4131], ["N", 0.0, 0.5, 0.4], ["N", 0.1667, 0.8333, 0.4], ["N", 0.0, 0.0, 0.4], ["N", 0.1667, 0.3333, 0.4], ["N", 0.3333, 0.6667, 0.4], ["N", 0.3333, 0.1667, 0.4], ["N", 0.5, 0.5, 0.4], ["N", 0.6667, 0.8333, 0.4], ["N", 0.5, 0.0, 0.4], ["N", 0.6667, 0.3333, 0.4], ["N", 0.8333, 0.6667, 0.4], ["N", 0.8333, 0.1667, 0.4], ["Ga", 0.0, 0.5, 0.3601], ["Ga", 0.1667, 0.8333, 0.3601], ["Ga", 0.0, 0.0, 0.3601], ["Ga", 0.1667, 0.3333, 0.3601], ["Ga", 0.3333, 0.6667, 0.3601], ["Ga", 0.3333, 0.1667, 0.3601], ["Ga", 0.5, 0.5, 0.3601], ["Ga", 0.6667, 0.8333, 0.3601], ["Ga", 0.5, 0.0, 0.3601], ["Ga", 0.6667, 0.3333, 0.3601], ["Ga", 0.8333, 0.6667, 0.3601], ["Ga", 0.8333, 0.1667, 0.3601], ["N", 0.1667, 0.6667, 0.3471], ["N", 0.3333, 1.0, 0.3471], ["N", 0.1667, 0.1667, 0.3471], ["N", 0.3333, 0.5, 0.3471], ["N", 0.5, 0.8333, 0.3471], ["N", 0.5, 0.3333, 0.3471], ["N", 0.6667, 0.6667, 0.3471], ["N", 0.8333, 1.0, 0.3471], ["N", 0.6667, 0.1667, 0.3471], ["N", 0.8333, 0.5, 0.3471], ["N", 0.0, 0.8333, 0.3471], ["N", 1.0, 0.3333, 0.3471], ["H", 0.3333, 1.0, 0.3263], ["H", 0.1667, 0.1667, 0.3263], ["H", 0.3333, 0.5, 0.3263], ["H", 0.5, 0.8333, 0.3263], ["H", 0.6667, 0.6667, 0.3263], ["H", 0.6667, 0.1667, 0.3263], ["H", 0.8333, 0.5, 0.3263], ["H", 0.0, 0.8333, 0.3263], ["H", 1.0, 0.3333, 0.3263], ["Ga", 0.0083, 0.5013, 0.9977], ["Ga", 0.1808, 0.8331, 0.9966], ["Ga", 0.9948, 0.9866, 0.9954], ["Ga", 0.176, 0.3354, 0.9984], ["Ga", 0.3649, 0.6805, 0.9979], ["Ga", 0.3395, 0.1723, 0.0008], ["Ga", 0.5246, 0.5081, 0.0036], ["Ga", 0.65, 0.8283, 0.9994], ["Ga", 0.506, 0.0103, 0.0061], ["Ga", 0.6722, 0.3604, 0.9991], ["Ga", 0.8145, 0.6506, 0.0044], ["Ga", 0.839, 0.1626, 0.9985], ["N", 0.1823, 0.666, 0.0104], ["N", 0.3347, 0.0028, 0.0132], ["N", 0.1647, 0.1614, 0.0114], ["N", 0.3465, 0.5032, 0.0113], ["N", 0.5036, 0.8473, 0.0171], ["N", 0.5006, 0.3314, 0.0159], ["N", 0.6692, 0.6808, 0.0169], ["N", 0.8303, 0.9928, 0.0114], ["N", 0.6752, 0.1817, 0.0094], ["N", 0.8467, 0.5009, 0.015], ["N", 0.9992, 0.8219, 0.0108], ["N", 0.0054, 0.3324, 0.0112], ["Ga", 0.1689, 0.6668, 0.0513], ["Ga", 0.3315, 0.9996, 0.0535], ["Ga", 0.1653, 0.1656, 0.0518], ["Ga", 0.3342, 0.5004, 0.0522], ["Ga", 0.5002, 0.8331, 0.0552], ["Ga", 0.4996, 0.3323, 0.0545], ["Ga", 0.667, 0.6691, 0.0553], ["Ga", 0.8331, 0.9978, 0.0517], ["Ga", 0.6699, 0.1705, 0.0528], ["Ga", 0.8358, 0.4997, 0.0539], ["Ga", 0.0009, 0.833, 0.0517], ["Ga", 0.0011, 0.3339, 0.0519], ["N", 0.0, 0.5, 0.066], ["N", 0.1667, 0.8333, 0.066], ["N", 0.0, 0.0, 0.066], ["N", 0.1667, 0.3333, 0.066], ["N", 0.3333, 0.6667, 0.066], ["N", 0.3333, 0.1667, 0.066], ["N", 0.5, 0.5, 0.066], ["N", 0.6667, 0.8333, 0.066], ["N", 0.5, 0.0, 0.066], ["N", 0.6667, 0.3333, 0.066], ["N", 0.8333, 0.6667, 0.066], ["N", 0.8333, 0.1667, 0.066], ["Ga", 0.0, 0.5, 0.1059], ["Ga", 0.1667, 0.8333, 0.1059], ["Ga", 0.0, 0.0, 0.1059], ["Ga", 0.1667, 0.3333, 0.1059], ["Ga", 0.3333, 0.6667, 0.1059], ["Ga", 0.3333, 0.1667, 0.1059], ["Ga", 0.5, 0.5, 0.1059], ["Ga", 0.6667, 0.8333, 0.1059], ["Ga", 0.5, 0.0, 0.1059], ["Ga", 0.6667, 0.3333, 0.1059], ["Ga", 0.8333, 0.6667, 0.1059], ["Ga", 0.8333, 0.1667, 0.1059], ["N", 0.1667, 0.6667, 0.1189], ["N", 0.3333, 1.0, 0.1189], ["N", 0.1667, 0.1667, 0.1189], ["N", 0.3333, 0.5, 0.1189], ["N", 0.5, 0.8333, 0.1189], ["N", 0.5, 0.3333, 0.1189], ["N", 0.6667, 0.6667, 0.1189], ["N", 0.8333, 1.0, 0.1189], ["N", 0.6667, 0.1667, 0.1189], ["N", 0.8333, 0.5, 0.1189], ["N", 0.0, 0.8333, 0.1189], ["N", 1.0, 0.3333, 0.1189], ["Ga", 0.1667, 0.6667, 0.1588], ["Ga", 0.3333, 1.0, 0.1588], ["Ga", 0.1667, 0.1667, 0.1588], ["Ga", 0.3333, 0.5, 0.1588], ["Ga", 0.5, 0.8333, 0.1588], ["Ga", 0.5, 0.3333, 0.1588], ["Ga", 0.6667, 0.6667, 0.1588], ["Ga", 0.8333, 1.0, 0.1588], ["Ga", 0.6667, 0.1667, 0.1588], ["Ga", 0.8333, 0.5, 0.1588], ["Ga", 0.0, 0.8333, 0.1588], ["Ga", 1.0, 0.3333, 0.1588], ["N", 0.0, 0.5, 0.1719], ["N", 0.1667, 0.8333, 0.1719], ["N", 0.0, 0.0, 0.1719], ["N", 0.1667, 0.3333, 0.1719], ["N", 0.3333, 0.6667, 0.1719], ["N", 0.3333, 0.1667, 0.1719], ["N", 0.5, 0.5, 0.1719], ["N", 0.6667, 0.8333, 0.1719], ["N", 0.5, 0.0, 0.1719], ["N", 0.6667, 0.3333, 0.1719], ["N", 0.8333, 0.6667, 0.1719], ["N", 0.8333, 0.1667, 0.1719], ["Ga", 0.0, 0.5, 0.2117], ["Ga", 0.1667, 0.8333, 0.2117], ["Ga", 0.0, 0.0, 0.2117], ["Ga", 0.1667, 0.3333, 0.2117], ["Ga", 0.3333, 0.6667, 0.2117], ["Ga", 0.3333, 0.1667, 0.2117], ["Ga", 0.5, 0.5, 0.2117], ["Ga", 0.6667, 0.8333, 0.2117], ["Ga", 0.5, 0.0, 0.2117], ["Ga", 0.6667, 0.3333, 0.2117], ["Ga", 0.8333, 0.6667, 0.2117], ["Ga", 0.8333, 0.1667, 0.2117], ["N", 0.1667, 0.6667, 0.2248], ["N", 0.3333, 1.0, 0.2248], ["N", 0.1667, 0.1667, 0.2248], ["N", 0.3333, 0.5, 0.2248], ["N", 0.5, 0.8333, 0.2248], ["N", 0.5, 0.3333, 0.2248], ["N", 0.6667, 0.6667, 0.2248], ["N", 0.8333, 1.0, 0.2248], ["N", 0.6667, 0.1667, 0.2248], ["N", 0.8333, 0.5, 0.2248], ["N", 0.0, 0.8333, 0.2248], ["N", 1.0, 0.3333, 0.2248], ["H", 0.3333, 1.0, 0.2456], ["H", 0.1667, 0.1667, 0.2456], ["H", 0.3333, 0.5, 0.2456], ["H", 0.5, 0.8333, 0.2456], ["H", 0.6667, 0.6667, 0.2456], ["H", 0.6667, 0.1667, 0.2456], ["H", 0.8333, 0.5, 0.2456], ["H", 0.0, 0.8333, 0.2456], ["H", 1.0, 0.3333, 0.2456], ["Mg", 0.4661, 0.1609, 0.9284], ["La", 0.8132, 0.4548, 0.8877], ["O", 0.1581, 0.342, 0.61], ["O", 0.8847, 0.832, 0.8363], ["N", 0.5007, 0.5182, 0.6117], ["O", 0.8623, 0.0881, 0.8642], ["Mg", 0.9629, 0.2618, 0.8839], ["O", 0.1887, 0.3423, 0.9605], ["O", 0.3878, 0.9696, 0.861], ["O", 0.1242, 0.7077, 0.8285], ["O", 0.8267, 0.6639, 0.61], ["O", 0.8148, 0.2642, 0.9063], ["Mg", 0.0024, 0.5779, 0.7973], ["La", 0.1404, 0.4846, 0.9265], ["Mg", 0.6602, 0.9284, 0.9431], ["N", 0.5504, 0.0369, 0.9327], ["O", 0.6812, 0.8733, 0.9065], ["Mg", 0.1254, 0.4792, 0.7189], ["La", 0.0239, 0.7684, 0.6385], ["La", 0.3963, 0.8261, 0.823], ["O", 0.2818, 0.0917, 0.9117], ["La", 0.6903, 0.6187, 0.8255], ["N", 0.5107, 0.7538, 0.9671], ["Mg", 0.3747, 0.3857, 0.7567], ["O", 0.2962, 0.8539, 0.6577], ["O", 0.3972, 0.2216, 0.7556], ["La", 0.9953, 0.3427, 0.6475], ["La", 0.8848, 0.8971, 0.6936], ["La", 0.1393, 0.1367, 0.645], ["O", 0.1751, 0.0125, 0.8086], ["Mg", 0.8511, 0.3839, 0.7432], ["O", 0.9231, 0.3573, 0.7079], ["La", 0.0013, 0.0844, 0.8303], ["Mg", 0.5075, 0.2649, 0.7207], ["O", 0.7008, 0.6126, 0.8755], ["O", 0.6832, 0.9084, 0.7199], ["O", 0.2069, 0.2456, 0.8501], ["Mg", 0.6788, 0.1806, 0.6238], ["O", 0.7055, 0.4242, 0.7257], ["Mg", 0.4824, 0.7622, 0.7265], ["N", 0.0939, 0.9517, 0.6729], ["N", 0.24, 0.4699, 0.6632], ["O", 0.5711, 0.8602, 0.8499], ["O", 0.038, 0.4677, 0.8816], ["La", 0.7486, 0.2954, 0.8115], ["O", 0.2428, 0.9099, 0.7456], ["O", 0.5163, 0.5717, 0.7401], ["O", 0.5316, 0.1033, 0.7144], ["N", 0.2, 0.8448, 0.9577], ["O", 0.988, 0.1071, 0.782], ["La", 0.4511, 0.4253, 0.9446], ["La", 0.9557, 0.7128, 0.9507], ["N", 0.6711, 0.5148, 0.975], ["La", 0.8572, 0.8495, 0.8856], ["O", 0.9111, 0.87, 0.7433], ["N", 0.052, 0.5348, 0.758], ["La", 0.1474, 0.0359, 0.7624], ["La", 0.3815, 0.1517, 0.8375], ["Mg", 0.1166, 0.5331, 0.8454], ["O", 0.1916, 0.8191, 0.6055], ["Mg", 0.2025, 0.0308, 0.9488], ["Mg", 0.3251, 0.4879, 0.6269], ["Mg", 0.5042, 0.3403, 0.6262], ["O", 0.6577, 0.3315, 0.6095], ["La", 0.7647, 0.9548, 0.765], ["O", 0.3442, 0.4553, 0.7917], ["La", 0.2163, 0.8615, 0.8948], ["N", 0.9883, 0.3923, 0.8169], ["La", 0.7559, 0.6218, 0.754], ["La", 0.2925, 0.9662, 0.6957], ["O", 0.4882, 0.4037, 0.8424], ["La", 0.7484, 0.1327, 0.6986], ["Mg", 0.5269, 0.4338, 0.8817], ["O", 0.3756, 0.1956, 0.963], ["O", 0.0181, 0.9847, 0.612], ["Mg", 0.7385, 0.208, 0.9413], ["O", 0.9335, 0.1143, 0.6717], ["O", 0.2162, 0.3694, 0.7345], ["O", 0.3422, 0.1535, 0.6143], ["O", 0.6734, 0.2787, 0.8568], ["N", 0.2889, 0.6839, 0.7104], ["O", 0.107, 0.9733, 0.8676], ["La", 0.0948, 0.3631, 0.778], ["O", 0.0143, 0.5633, 0.6587], ["O", 0.9648, 0.7132, 0.9054], ["Mg", 0.2312, 0.725, 0.7477], ["O", 0.7569, 0.1921, 0.7628], ["Mg", 0.4739, 0.6432, 0.7758], ["O", 0.5256, 0.0091, 0.6091], ["O", 0.3186, 0.5945, 0.844], ["N", 0.999, 0.9682, 0.9567], ["O", 0.8536, 0.2094, 0.6095], ["Mg", 0.35, 0.9641, 0.6244], ["Mg", 0.3274, 0.4281, 0.8325], ["N", 0.4495, 0.812, 0.7686], ["O", 0.0761, 0.2296, 0.9091], ["Mg", 0.0722, 0.8514, 0.8337], ["O", 0.9858, 0.5048, 0.9597], ["O", 0.807, 0.7003, 0.6676], ["N", 0.7931, 0.5279, 0.7954], ["O", 0.394, 0.464, 0.903], ["O", 0.3546, 0.2238, 0.6947], ["O", 0.6728, 0.7299, 0.7855], ["Mg", 0.6733, 0.6135, 0.6359], ["La", 0.4622, 0.6874, 0.8858], ["Mg", 0.1845, 0.1654, 0.8884], ["Mg", 0.0161, 0.1555, 0.9456], ["La", 0.7811, 0.4673, 0.6784], ["La", 0.6374, 0.053, 0.88], ["O", 0.5044, 0.0861, 0.8082], ["O", 0.5728, 0.443, 0.6613], ["Mg", 0.3826, 0.8399, 0.9455], ["Mg", 0.2335, 0.659, 0.6705], ["La", 0.4885, 0.0469, 0.7617], ["N", 0.3011, 0.7094, 0.9121], ["La", 0.3841, 0.4438, 0.6939], ["O", 0.8329, 0.1287, 0.9606], ["O", 0.5775, 0.3543, 0.9135], ["O", 0.74, 0.2497, 0.6607]]}, "structure_after_r2scan": {"lattice_angstrom": [[9.567, 5.524, 0.0], [-9.567, 5.524, 0.0], [0.0, 0.0, 49.063]], "sites_fractional": [["Ga", 0.9964, 0.4953, 0.5648], ["Ga", 0.1652, 0.8325, 0.5703], ["Ga", 0.0037, 0.9961, 0.5771], ["Ga", 0.1614, 0.329, 0.5733], ["Ga", 0.3315, 0.6633, 0.5649], ["Ga", 0.3319, 0.1629, 0.5758], ["Ga", 0.4975, 0.5002, 0.5749], ["Ga", 0.6684, 0.8317, 0.5661], ["Ga", 0.5023, 0.0033, 0.5725], ["Ga", 0.6619, 0.3321, 0.573], ["Ga", 0.8308, 0.6661, 0.5734], ["Ga", 0.8331, 0.1693, 0.5735], ["N", 0.1647, 0.6629, 0.557], ["N", 0.3346, 0.0007, 0.5589], ["N", 0.1658, 0.1639, 0.5608], ["N", 0.3293, 0.4959, 0.5584], ["N", 0.4996, 0.8328, 0.5587], ["N", 0.4949, 0.3319, 0.5597], ["N", 0.6644, 0.664, 0.5583], ["N", 0.8364, 0.001, 0.5608], ["N", 0.6673, 0.1673, 0.5585], ["N", 0.831, 0.4993, 0.5589], ["N", 0.997, 0.8313, 0.559], ["N", 0.9985, 0.3303, 0.5576], ["Ga", 0.1661, 0.6675, 0.5171], ["Ga", 0.3343, 0.0022, 0.5195], ["Ga", 0.1673, 0.1654, 0.5207], ["Ga", 0.333, 0.4967, 0.5187], ["Ga", 0.5007, 0.8355, 0.5178], ["Ga", 0.4981, 0.332, 0.5203], ["Ga", 0.666, 0.6641, 0.5187], ["Ga", 0.837, 0.0025, 0.5197], ["Ga", 0.6671, 0.1676, 0.5195], ["Ga", 0.8304, 0.4996, 0.5187], ["Ga", 0.9987, 0.8338, 0.5197], ["Ga", 0.0002, 0.3312, 0.5182], ["N", 0.0, 0.5, 0.5059], ["N", 0.1667, 0.8333, 0.5059], ["N", 0.0, 0.0, 0.5059], ["N", 0.1667, 0.3333, 0.5059], ["N", 0.3333, 0.6667, 0.5059], ["N", 0.3333, 0.1667, 0.5059], ["N", 0.5, 0.5, 0.5059], ["N", 0.6667, 0.8333, 0.5059], ["N", 0.5, 0.0, 0.5059], ["N", 0.6667, 0.3333, 0.5059], ["N", 0.8333, 0.6667, 0.5059], ["N", 0.8333, 0.1667, 0.5059], ["Ga", 0.0, 0.5, 0.466], ["Ga", 0.1667, 0.8333, 0.466], ["Ga", 0.0, 0.0, 0.466], ["Ga", 0.1667, 0.3333, 0.466], ["Ga", 0.3333, 0.6667, 0.466], ["Ga", 0.3333, 0.1667, 0.466], ["Ga", 0.5, 0.5, 0.466], ["Ga", 0.6667, 0.8333, 0.466], ["Ga", 0.5, 0.0, 0.466], ["Ga", 0.6667, 0.3333, 0.466], ["Ga", 0.8333, 0.6667, 0.466], ["Ga", 0.8333, 0.1667, 0.466], ["N", 0.1667, 0.6667, 0.453], ["N", 0.3333, 1.0, 0.453], ["N", 0.1667, 0.1667, 0.453], ["N", 0.3333, 0.5, 0.453], ["N", 0.5, 0.8333, 0.453], ["N", 0.5, 0.3333, 0.453], ["N", 0.6667, 0.6667, 0.453], ["N", 0.8333, 1.0, 0.453], ["N", 0.6667, 0.1667, 0.453], ["N", 0.8333, 0.5, 0.453], ["N", 0.0, 0.8333, 0.453], ["N", 1.0, 0.3333, 0.453], ["Ga", 0.1667, 0.6667, 0.4131], ["Ga", 0.3333, 1.0, 0.4131], ["Ga", 0.1667, 0.1667, 0.4131], ["Ga", 0.3333, 0.5, 0.4131], ["Ga", 0.5, 0.8333, 0.4131], ["Ga", 0.5, 0.3333, 0.4131], ["Ga", 0.6667, 0.6667, 0.4131], ["Ga", 0.8333, 1.0, 0.4131], ["Ga", 0.6667, 0.1667, 0.4131], ["Ga", 0.8333, 0.5, 0.4131], ["Ga", 0.0, 0.8333, 0.4131], ["Ga", 1.0, 0.3333, 0.4131], ["N", 0.0, 0.5, 0.4], ["N", 0.1667, 0.8333, 0.4], ["N", 0.0, 0.0, 0.4], ["N", 0.1667, 0.3333, 0.4], ["N", 0.3333, 0.6667, 0.4], ["N", 0.3333, 0.1667, 0.4], ["N", 0.5, 0.5, 0.4], ["N", 0.6667, 0.8333, 0.4], ["N", 0.5, 0.0, 0.4], ["N", 0.6667, 0.3333, 0.4], ["N", 0.8333, 0.6667, 0.4], ["N", 0.8333, 0.1667, 0.4], ["Ga", 0.0, 0.5, 0.3601], ["Ga", 0.1667, 0.8333, 0.3601], ["Ga", 0.0, 0.0, 0.3601], ["Ga", 0.1667, 0.3333, 0.3601], ["Ga", 0.3333, 0.6667, 0.3601], ["Ga", 0.3333, 0.1667, 0.3601], ["Ga", 0.5, 0.5, 0.3601], ["Ga", 0.6667, 0.8333, 0.3601], ["Ga", 0.5, 0.0, 0.3601], ["Ga", 0.6667, 0.3333, 0.3601], ["Ga", 0.8333, 0.6667, 0.3601], ["Ga", 0.8333, 0.1667, 0.3601], ["N", 0.1667, 0.6667, 0.3471], ["N", 0.3333, 1.0, 0.3471], ["N", 0.1667, 0.1667, 0.3471], ["N", 0.3333, 0.5, 0.3471], ["N", 0.5, 0.8333, 0.3471], ["N", 0.5, 0.3333, 0.3471], ["N", 0.6667, 0.6667, 0.3471], ["N", 0.8333, 1.0, 0.3471], ["N", 0.6667, 0.1667, 0.3471], ["N", 0.8333, 0.5, 0.3471], ["N", 0.0, 0.8333, 0.3471], ["N", 1.0, 0.3333, 0.3471], ["H", 0.3333, 1.0, 0.3263], ["H", 0.1667, 0.1667, 0.3263], ["H", 0.3333, 0.5, 0.3263], ["H", 0.5, 0.8333, 0.3263], ["H", 0.6667, 0.6667, 0.3263], ["H", 0.6667, 0.1667, 0.3263], ["H", 0.8333, 0.5, 0.3263], ["H", 0.0, 0.8333, 0.3263], ["H", 1.0, 0.3333, 0.3263], ["Ga", 0.003, 0.4989, 0.9978], ["Ga", 0.1742, 0.8318, 0.997], ["Ga", 0.9884, 0.9849, 0.996], ["Ga", 0.1713, 0.3346, 0.999], ["Ga", 0.3623, 0.6792, 0.9981], ["Ga", 0.3341, 0.1705, 0.0013], ["Ga", 0.5221, 0.507, 0.0042], ["Ga", 0.6455, 0.8257, 0.9997], ["Ga", 0.5043, 0.0136, 0.9969], ["Ga", 0.6695, 0.3591, 0.9995], ["Ga", 0.8119, 0.6506, 0.0053], ["Ga", 0.8349, 0.1623, 0.9994], ["N", 0.1779, 0.664, 0.0103], ["N", 0.335, 0.0026, 0.012], ["N", 0.16, 0.1609, 0.0119], ["N", 0.3438, 0.5016, 0.0117], ["N", 0.5009, 0.8538, 0.0154], ["N", 0.4973, 0.3298, 0.016], ["N", 0.666, 0.6801, 0.0174], ["N", 0.8259, 0.9916, 0.0119], ["N", 0.6715, 0.181, 0.0095], ["N", 0.8438, 0.5008, 0.0153], ["N", 0.9955, 0.8214, 0.0114], ["N", 0.0023, 0.3322, 0.0118], ["Ga", 0.1685, 0.6664, 0.0511], ["Ga", 0.334, 0.9997, 0.0521], ["Ga", 0.1649, 0.1655, 0.0519], ["Ga", 0.3339, 0.5003, 0.0523], ["Ga", 0.5001, 0.8359, 0.0536], ["Ga", 0.4994, 0.3318, 0.0545], ["Ga", 0.6666, 0.6692, 0.0556], ["Ga", 0.8323, 0.9978, 0.0519], ["Ga", 0.6668, 0.1683, 0.0515], ["Ga", 0.8353, 0.4991, 0.054], ["Ga", 0.0007, 0.8331, 0.0518], ["Ga", 0.0003, 0.3336, 0.052], ["N", 0.0, 0.5, 0.066], ["N", 0.1667, 0.8333, 0.066], ["N", 0.0, 0.0, 0.066], ["N", 0.1667, 0.3333, 0.066], ["N", 0.3333, 0.6667, 0.066], ["N", 0.3333, 0.1667, 0.066], ["N", 0.5, 0.5, 0.066], ["N", 0.6667, 0.8333, 0.066], ["N", 0.5, 0.0, 0.066], ["N", 0.6667, 0.3333, 0.066], ["N", 0.8333, 0.6667, 0.066], ["N", 0.8333, 0.1667, 0.066], ["Ga", 0.0, 0.5, 0.1059], ["Ga", 0.1667, 0.8333, 0.1059], ["Ga", 0.0, 0.0, 0.1059], ["Ga", 0.1667, 0.3333, 0.1059], ["Ga", 0.3333, 0.6667, 0.1059], ["Ga", 0.3333, 0.1667, 0.1059], ["Ga", 0.5, 0.5, 0.1059], ["Ga", 0.6667, 0.8333, 0.1059], ["Ga", 0.5, 0.0, 0.1059], ["Ga", 0.6667, 0.3333, 0.1059], ["Ga", 0.8333, 0.6667, 0.1059], ["Ga", 0.8333, 0.1667, 0.1059], ["N", 0.1667, 0.6667, 0.1189], ["N", 0.3333, 1.0, 0.1189], ["N", 0.1667, 0.1667, 0.1189], ["N", 0.3333, 0.5, 0.1189], ["N", 0.5, 0.8333, 0.1189], ["N", 0.5, 0.3333, 0.1189], ["N", 0.6667, 0.6667, 0.1189], ["N", 0.8333, 1.0, 0.1189], ["N", 0.6667, 0.1667, 0.1189], ["N", 0.8333, 0.5, 0.1189], ["N", 0.0, 0.8333, 0.1189], ["N", 1.0, 0.3333, 0.1189], ["Ga", 0.1667, 0.6667, 0.1588], ["Ga", 0.3333, 1.0, 0.1588], ["Ga", 0.1667, 0.1667, 0.1588], ["Ga", 0.3333, 0.5, 0.1588], ["Ga", 0.5, 0.8333, 0.1588], ["Ga", 0.5, 0.3333, 0.1588], ["Ga", 0.6667, 0.6667, 0.1588], ["Ga", 0.8333, 1.0, 0.1588], ["Ga", 0.6667, 0.1667, 0.1588], ["Ga", 0.8333, 0.5, 0.1588], ["Ga", 0.0, 0.8333, 0.1588], ["Ga", 1.0, 0.3333, 0.1588], ["N", 0.0, 0.5, 0.1719], ["N", 0.1667, 0.8333, 0.1719], ["N", 0.0, 0.0, 0.1719], ["N", 0.1667, 0.3333, 0.1719], ["N", 0.3333, 0.6667, 0.1719], ["N", 0.3333, 0.1667, 0.1719], ["N", 0.5, 0.5, 0.1719], ["N", 0.6667, 0.8333, 0.1719], ["N", 0.5, 0.0, 0.1719], ["N", 0.6667, 0.3333, 0.1719], ["N", 0.8333, 0.6667, 0.1719], ["N", 0.8333, 0.1667, 0.1719], ["Ga", 0.0, 0.5, 0.2117], ["Ga", 0.1667, 0.8333, 0.2117], ["Ga", 0.0, 0.0, 0.2117], ["Ga", 0.1667, 0.3333, 0.2117], ["Ga", 0.3333, 0.6667, 0.2117], ["Ga", 0.3333, 0.1667, 0.2117], ["Ga", 0.5, 0.5, 0.2117], ["Ga", 0.6667, 0.8333, 0.2117], ["Ga", 0.5, 0.0, 0.2117], ["Ga", 0.6667, 0.3333, 0.2117], ["Ga", 0.8333, 0.6667, 0.2117], ["Ga", 0.8333, 0.1667, 0.2117], ["N", 0.1667, 0.6667, 0.2248], ["N", 0.3333, 1.0, 0.2248], ["N", 0.1667, 0.1667, 0.2248], ["N", 0.3333, 0.5, 0.2248], ["N", 0.5, 0.8333, 0.2248], ["N", 0.5, 0.3333, 0.2248], ["N", 0.6667, 0.6667, 0.2248], ["N", 0.8333, 1.0, 0.2248], ["N", 0.6667, 0.1667, 0.2248], ["N", 0.8333, 0.5, 0.2248], ["N", 0.0, 0.8333, 0.2248], ["N", 1.0, 0.3333, 0.2248], ["H", 0.3333, 1.0, 0.2456], ["H", 0.1667, 0.1667, 0.2456], ["H", 0.3333, 0.5, 0.2456], ["H", 0.5, 0.8333, 0.2456], ["H", 0.6667, 0.6667, 0.2456], ["H", 0.6667, 0.1667, 0.2456], ["H", 0.8333, 0.5, 0.2456], ["H", 0.0, 0.8333, 0.2456], ["H", 1.0, 0.3333, 0.2456], ["Mg", 0.4504, 0.1586, 0.9321], ["La", 0.7812, 0.442, 0.8895], ["O", 0.1461, 0.3488, 0.6094], ["O", 0.8568, 0.8254, 0.8376], ["N", 0.4874, 0.5098, 0.612], ["O", 0.8357, 0.0844, 0.8641], ["Mg", 0.9324, 0.2508, 0.8863], ["O", 0.1787, 0.3434, 0.961], ["O", 0.3636, 0.9636, 0.8612], ["O", 0.0943, 0.7005, 0.8301], ["O", 0.8143, 0.66, 0.6097], ["O", 0.7731, 0.2439, 0.9077], ["Mg", 0.9736, 0.5701, 0.7982], ["La", 0.1332, 0.4831, 0.9261], ["Mg", 0.6417, 0.9236, 0.9451], ["N", 0.5303, 0.0383, 0.9498], ["O", 0.655, 0.8809, 0.9069], ["Mg", 0.0988, 0.4805, 0.7203], ["La", 0.0104, 0.7661, 0.6388], ["La", 0.3639, 0.8179, 0.8223], ["O", 0.2672, 0.0821, 0.9123], ["La", 0.6625, 0.612, 0.8265], ["N", 0.5045, 0.7377, 0.9673], ["Mg", 0.3426, 0.3797, 0.7565], ["O", 0.2748, 0.8423, 0.6573], ["O", 0.3647, 0.2162, 0.7527], ["La", 0.9798, 0.3315, 0.6476], ["La", 0.8566, 0.8846, 0.6936], ["La", 0.1367, 0.1305, 0.6517], ["O", 0.1482, 0.0079, 0.809], ["Mg", 0.8229, 0.3811, 0.744], ["O", 0.8983, 0.3578, 0.7087], ["La", 0.9781, 0.0816, 0.8307], ["Mg", 0.4746, 0.255, 0.7173], ["O", 0.6623, 0.6128, 0.8779], ["O", 0.6538, 0.9006, 0.7201], ["O", 0.1808, 0.2396, 0.8516], ["Mg", 0.6666, 0.1734, 0.624], ["O", 0.6736, 0.4154, 0.7256], ["Mg", 0.4521, 0.752, 0.7275], ["N", 0.0693, 0.9353, 0.6756], ["N", 0.2271, 0.4663, 0.6636], ["O", 0.5479, 0.8542, 0.8478], ["O", 0.0088, 0.4573, 0.8837], ["La", 0.7214, 0.2882, 0.8114], ["O", 0.2156, 0.9024, 0.7474], ["O", 0.4833, 0.5708, 0.7406], ["O", 0.5025, 0.095, 0.7132], ["N", 0.181, 0.8369, 0.9581], ["O", 0.9565, 0.0978, 0.7824], ["La", 0.4388, 0.4317, 0.9463], ["La", 0.938, 0.7058, 0.9507], ["N", 0.6677, 0.5145, 0.9755], ["La", 0.8304, 0.8444, 0.8862], ["O", 0.8802, 0.8587, 0.7438], ["N", 0.0239, 0.5302, 0.7591], ["La", 0.1167, 0.0275, 0.7622], ["La", 0.3543, 0.1463, 0.8381], ["Mg", 0.0862, 0.5236, 0.8469], ["O", 0.1806, 0.8065, 0.6055], ["Mg", 0.1867, 0.0241, 0.9498], ["Mg", 0.3127, 0.4827, 0.6274], ["Mg", 0.4923, 0.3303, 0.6268], ["O", 0.6483, 0.326, 0.6095], ["La", 0.7334, 0.9428, 0.7656], ["O", 0.3121, 0.4447, 0.7922], ["La", 0.1894, 0.851, 0.8942], ["N", 0.9606, 0.3838, 0.8178], ["La", 0.7229, 0.6106, 0.7547], ["La", 0.2659, 0.9367, 0.6972], ["O", 0.4598, 0.3995, 0.844], ["La", 0.7275, 0.1289, 0.7004], ["Mg", 0.4951, 0.427, 0.8834], ["O", 0.3556, 0.1971, 0.9636], ["O", 0.0189, 0.9843, 0.6135], ["Mg", 0.7287, 0.2079, 0.9453], ["O", 0.9203, 0.11, 0.6741], ["O", 0.1854, 0.3656, 0.7345], ["O", 0.3371, 0.1446, 0.6141], ["O", 0.6472, 0.2718, 0.8571], ["N", 0.2588, 0.6869, 0.7111], ["O", 0.0819, 0.9675, 0.8684], ["La", 0.0622, 0.3536, 0.7783], ["O", 0.9982, 0.554, 0.6579], ["O", 0.9358, 0.7037, 0.9051], ["Mg", 0.2055, 0.7194, 0.7502], ["O", 0.7308, 0.1855, 0.762], ["Mg", 0.4423, 0.6354, 0.7772], ["O", 0.5156, 0.0001, 0.6093], ["O", 0.2897, 0.5878, 0.845], ["N", 0.9843, 0.9627, 0.9575], ["O", 0.8409, 0.2021, 0.6093], ["Mg", 0.3379, 0.9546, 0.6243], ["Mg", 0.2976, 0.4208, 0.8331], ["N", 0.4196, 0.8053, 0.77], ["O", 0.0519, 0.2193, 0.9099], ["Mg", 0.0441, 0.846, 0.834], ["O", 0.9721, 0.4953, 0.9598], ["O", 0.7901, 0.6923, 0.6671], ["N", 0.7617, 0.5168, 0.7959], ["O", 0.3659, 0.4628, 0.9054], ["O", 0.3206, 0.216, 0.6905], ["O", 0.6404, 0.7179, 0.7869], ["Mg", 0.6604, 0.6023, 0.636], ["La", 0.4443, 0.6847, 0.8848], ["Mg", 0.1614, 0.1552, 0.8896], ["Mg", 0.0061, 0.1527, 0.9468], ["La", 0.7689, 0.4607, 0.6791], ["La", 0.6138, 0.0455, 0.8767], ["O", 0.4757, 0.0801, 0.8083], ["O", 0.561, 0.4308, 0.6615], ["Mg", 0.3601, 0.8326, 0.947], ["Mg", 0.2098, 0.6469, 0.6705], ["La", 0.4622, 0.0459, 0.7615], ["N", 0.2895, 0.7145, 0.912], ["La", 0.3605, 0.4405, 0.6949], ["O", 0.8291, 0.1297, 0.9618], ["O", 0.5528, 0.3478, 0.9143], ["O", 0.7259, 0.2401, 0.6609]]}, "definitions": "The barrier for holes is the channel's valence edge less the insulator's, and that for electrons is the insulator's conduction edge less the channel's. By our own rule, the glass's valence edge passes over one filled level for every 20 anions, which in oxides usually puts it 0.2 to 0.7 eV under the highest, and with nitrogen can put it further. Its conduction edge passes over up to as many empty levels that are spread over fewer than ten atoms.", "run_times": ["r²SCAN and HSE06 on the channel's crystal (4 atoms): 11 s on 16 vCPUs (Intel Xeon).", "melt, quench and vibrations of the glass with PET-MAD, 6 runs (107 atoms): 870 to 926 s each on 4 vCPUs (Intel Xeon).", "r²SCAN relaxation of the glass in the DFT code, 6 runs (107 atoms): 137 to 635 s each on 16 vCPUs (AMD EPYC, Intel Xeon).", "levels of the glass in the DFT code, once with HSE06 and twice with dielectric-dependent PBE0, 6 runs (107 atoms): 282 to 725 s each on 16 vCPUs (AMD EPYC, Intel Xeon).", "melt and quench of the insulator on the channel with PET-MAD, 10 runs (287 atoms): 1,239 to 2,143 s each on 16 vCPUs (AMD EPYC).", "r²SCAN relaxation of the stack in the DFT code, 10 runs (377 atoms): 471 to 1,457 s each on 16 vCPUs (AMD EPYC, Intel Xeon)."]}